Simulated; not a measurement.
{"formula": "C4H8CuN2O6", "space_group": "P2_1/c", "property": "orbital make-up of the electronic states", "method": {"name": "r²SCAN+U+rVV10 (U = 3 eV on Cu), with Löwdin's projections of the states", "program": "our DFT code", "known_error": "In our tests on eleven compounds of Cr to Ni, VASP's U, which acts on other orbitals than our DFT code's, gave the d states 1 to 9 points more of the valence edge, in one made the lowest empty state another band's, and moved the d states' centre up by up to 0.4 eV and the anion's p down by up to 0.6 in the five where those were compared, while another choice of orbitals often changes a share by 10 to 60% of itself."}, "notes": ["Our DFT code projects the states on free atoms' orbitals, made orthogonal by Löwdin's method, and our own script averages over energy, so counts and shares are approximate.", "A shell's centre is the mean energy of the middle 80% of its filled states, over all its element's atoms, and its marks are the means around their 10% and 90% points. Its count includes its share of the bonds, so a formally empty shell has one too.", "Energies are from the valence-band top, and states are counted down to −12 eV. A shell may have gaps between its marks, so its centre is a mean and needn't be a level. Weight in a distant band can pull a mark far out, and the centre too.", "The U lowers the filled states of the shell that it acts on and raises the empty ones, so these figures depend on its size.", "The shares of the highest filled and the lowest empty state are means over any states that are degenerate with them. Those within 0.3 eV can differ, since a flatter band nearby can outweigh that state.", "The rest of the states lies in shells that aren't named, such as most elements' outer s, or in no orbital, as between the atoms. Most metals' empty p shells aren't projected on, so their neighbours' counts and shares take in part of that weight.", "The remaining notes are on the crystal's structure and ground state.", "In our tests on ten oxides and oxychlorides of divalent Cu, the gap in r²SCAN with a U missed measured ones by 0.4 eV on average, and was from 1.0 too narrow to 0.4 too wide.", "r²SCAN+U+rVV10 can choose the wrong magnetic order, or give one to a crystal that really has none."], "caution": "Some of these results are doubtful; see the notes after them.", "values": {"filled_shells": {"N 2p": {"electrons_per_atom": 4.2, "centre_eV": -5.43, "lower_mark_eV": -10.0, "upper_mark_eV": -1.0}, "H 1s": {"electrons_per_atom": 0.6, "centre_eV": -6.76, "lower_mark_eV": -10.2, "upper_mark_eV": -1.4}, "Cu 3d": {"electrons_per_atom": 9.2, "centre_eV": -3.04, "lower_mark_eV": -5.5, "upper_mark_eV": -1.1}, "C 2p": {"electrons_per_atom": 2.0, "centre_eV": -6.21, "lower_mark_eV": -9.2, "upper_mark_eV": -4.1}, "O 2p": {"electrons_per_atom": 4.7, "centre_eV": -3.58, "lower_mark_eV": -7.8, "upper_mark_eV": -0.8}}, "shares_within_0.3_eV_of_the_valence_band_top_percent": {"O 2p": 57, "Cu 3d": 31, "N 2p": 5, "H 1s": 4, "the rest": 3}, "shares_within_0.3_eV_of_the_conduction_band_bottom_percent": {"Cu 3d": 69, "O 2p": 25, "H 1s": 1, "C 2p": 1, "the rest": 4}, "shares_of_the_highest_filled_state_percent": {"O 2p": 56, "Cu 3d": 31, "N 2p": 6, "H 1s": 4, "the rest": 3}, "shares_of_the_lowest_empty_state_percent": {"Cu 3d": 71, "O 2p": 22, "H 1s": 1, "C 2p": 1, "the rest": 6}}, "structure": {"cell": {"a": 7.597, "b": 7.835, "c": 7.905, "beta": 113.49}, "sites": [["N", "4e", 0.3689, 0.0916, 0.758], ["H", "4e", 0.0933, 0.7242, 0.8212], ["H", "4e", 0.2635, 0.1362, 0.6397], ["H", "4e", 0.336, 0.0389, 0.8601], ["H", "4e", 0.4226, 0.6766, 0.8241], ["Cu", "2a", 0, 0, 0], ["C", "4e", 0.0135, 0.204, 0.2927], ["C", "4e", 0.4486, 0.6181, 0.7094], ["O", "4e", 0.0739, 0.2334, 0.9528], ["O", "4e", 0.0726, 0.0637, 0.2588], ["O", "4e", 0.313, 0.5812, 0.5621]], "relaxed_in": "r²SCAN+U+rVV10 (U = 3 eV on Cu)", "starting_structure": "a measured one from the Crystallography Open Database"}, "ground_state": {"method": "r²SCAN+U+rVV10", "program": "our DFT code", "energy_above_hull_meV_per_atom": 151, "magnetic_order": "antiferromagnetic"}, "notes_on_the_results": {"notes": ["What a shell has below the lowest energy that is counted, as in the 2s bands of N, O and F, is left out, so its count can be short. That limit may run through a band here, so the marks and centres of H 1s may depend on it.", "The remaining notes are on the crystal's structure and ground state.", "The lowest calculated mixture of competing phases rests on the fitted energy of Cu, with which that metal's compounds are usually off by 0.1 eV for each of its atoms, and seldom by over 0.3. Alloys and other metal-rich compounds of Cu are left out in r²SCAN+U+rVV10, and one of them might lower the mixture.", "The electrons with a U may settle in several states, and this is the lowest that a search found in this cell."]}, "run_times": {"this_property": ["Our DFT code, r²SCAN+U+rVV10 single point with density of states (42 atoms, 4×4×4 k-mesh, 448-point k-mesh for the density of states, spin-polarised): 14 min on 16 vCPUs (AMD EPYC)."]}}